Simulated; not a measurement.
{"fragment": "CH3CH2CH3", "formula": "C3H8", "face": "θ-CuAl₂(101)", "about": "Part of a network of reactions for the thermal atomic layer deposition of CuAl2 on itself. The slab was cut from the crystal at rev-vdW-DF2's lattice (a = 6.044, c = 4.870 Å), and is 6.3 Å thick, with its lowest 42% of atoms held and Al and Cu outermost. In rev-vdW-DF2 its surface energy is 20% above that of the lowest face that was tried, (001), at chemical potentials midway between those of the film's equilibria with its two neighbouring solids. In rev-vdW-DF2's tests of this slab with Cl, CO and an adatom, a finer k-mesh than the energies' moved an energy of adsorption by up to 0.03 eV (2.5%), a wider cell (where the site was the same) by 0.01 eV (1.1%), and more held layers by 0.11 eV (10.4%), where the percentages are of those energies' mean size. By rev-vdW-DF2's static energies this ending would take up more Al even at the film's Al-poor limit, so a lone fragment here binds to a face that would probably be partly covered. The film is taken to be this form of the crystal, though it may grow in another, or be amorphous.", "method": "Plane-wave PAW DFT. rev-vdW-DF2 made the structures and vibrations, from starts that learned potentials proposed, and r²SCAN+rVV10, optB88-vdW and RPBE are single points on those structures. optB88-vdW is close kin to rev-vdW-DF2, so their agreement shows little, and RPBE has no dispersion, so it binds large fragments too weakly. A star marks what is adsorbed. Each fragment is alone in its cell on a clean face, where a film that grows is crowded and rough. Energies are electronic, with no zero-point energy unless they say so. The slab is Al48Cu24, with its lowest 30 atoms held, in a cell of 1.41 nm² by 25 Å, with a dipole correction. Its k-mesh is 2×2 shifted for structures and 3×3 shifted for energies, which are extrapolated from a Gaussian smearing of 0.2 eV. Each energy had a search for lower electronic states. rev-vdW-DF2's also tested for a magnet, and the other methods have spin only where it found one. Free molecules and solids were relaxed in rev-vdW-DF2 too, in cells and meshes of their own, and each method has one cutoff for them and the slab. Atoms count as bonded within 1.22 times the sum of their covalent radii plus 0.1 Å, and hollows of different stacking aren't told apart. Wavenumbers are with the slab held still, so by the reduced mass the stretch of a bond to one of its atoms is too low, by up to about half where that atom is much the lighter.", "search": "The learned potential PET-MAD relaxed 112 starts, which were made by docking it at random sites. It then tried 64 changes to the lowest. Another learned potential relaxed 144 more starts. DFT relaxed 5 of the proposed structures.", "known_errors": ["Against 9 binding energies of H, O and small molecules on Ru, Rh and Ir, derived from measurements, the mean absolute error was 0.33 eV (29% of the mean size) in rev-vdW-DF2, 0.49 (43%) in r²SCAN+rVV10, 0.33 (29%) in optB88-vdW and 0.29 (25%) in RPBE. In rev-vdW-DF2, all of them were too strong. RPBE's error is mostly that of NH₃ and two alkanes, which it binds too weakly or not at all. In rev-vdW-DF2, 7 differences between them of over 0.2 eV (0.61 on average) were 25% off, and 100% had the right sign. So rev-vdW-DF2 missed our pass mark (0.2 eV and 25%, with differences under 50% off and 85% right in sign). Trends between faces are barely tested. No measured case had a halogen, a precursor or a large ligand, or was on Mo or a compound.", "A random 75 early fragments were searched again, about three times as hard and from another seed. In rev-vdW-DF2 that found a state over 0.1 eV lower (3% of a mean formation energy) in 6 of them, by at most 0.8 eV. The larger ones among them had had about 50 to 65 starts on PET-MAD, where later ones have 112."], "adsorption_energy_eV": {"reaction": "CH3CH2CH3(g) → CH3CH2CH3*", "rev-vdW-DF2": -0.27, "r²SCAN+rVV10": -0.28, "optB88-vdW": -0.34, "RPBE": 0.13, "range": "0.47 eV, 184% of their mean size (0.07 eV without RPBE)", "signs": "differ, but only by RPBE's"}, "formation_energy_eV": {"reaction": "3 CH4(g) → CH3CH2CH3* + 2 H2(g)", "rev-vdW-DF2": 1.06, "r²SCAN+rVV10": 1.23, "optB88-vdW": 0.99, "RPBE": 1.74, "range": "0.75 eV, 60% of their mean size (0.24 eV without RPBE)", "signs": "agree"}, "desorption": {"about": "Whole, by detailed balance with an ideal gas, assuming that every collision sticks with no barrier, on 15 sites a nm². It may react sooner. The adsorbate's atoms vibrate harmonically on a rigid slab, with imaginary modes and those under 50 cm⁻¹ raised to that, which understates the entropy of what is loosely bound.", "°C": [200, 300, 400], "rev-vdW-DF2_zero_point_change_on_adsorbing_eV": 0.01, "free_energy_of_adsorption_at_10_Pa_eV": {"rev-vdW-DF2": [0.78, 0.99, 1.19], "r²SCAN+rVV10": [0.78, 0.99, 1.19], "optB88-vdW": [0.71, 0.92, 1.12]}, "log10_rate_constant_per_s": {"rev-vdW-DF2": [12.4, 12.7, 12.9], "r²SCAN+rVV10": [12.4, 12.7, 12.9], "optB88-vdW": [11.7, 12.1, 12.4], "range": [0.7, 0.6, 0.5]}, "unbound_at_this_structure_or_too_weakly_bound_for_a_rate_in": ["RPBE"]}, "in_rev-vdW-DF2": {"bonded": "no bond to the slab", "bonds_to_the_slab_Å": "none, and the nearest contact is 3.12 Å", "own_bonds_Å": {"C1–C5": 1.53, "C5–C8": 1.53}, "bader_charge_e": -0.07, "bader_charges_e": {"C1": 0.03, "C5": 0.06, "C8": 0.02}, "work_function_eV": {"clean": 4.6, "with_it": 4.52}, "largest_move_of_a_slab_atom_Å": 0.03, "wavenumbers_cm-1": "14 31 39 51 70 87 230 278 363 725 860 881 902 1043 1140 1170 1270 1316 1350 1369 1422 1433 1440 1452 1454 2868 2921 2926 2936 2982 2990 2993 2995", "structure_Å": "C1 0.00 0.00 3.60; H2 -0.50 0.96 3.38; H3 1.03 0.06 3.22; H4 0.05 -0.10 4.70; C5 -0.74 -1.18 2.98; H6 -1.78 -1.20 3.34; H7 -0.80 -1.03 1.88; C8 -0.07 -2.52 3.27; H9 -0.61 -3.36 2.81; H10 -0.02 -2.71 4.36; H11 0.96 -2.53 2.89"}, "run_times": ["a search for a fragment's poses with the learned potential PET-MAD (83 atoms): 598 s on 16 vCPUs (Intel Xeon).", "relaxations with a learned potential, and not DFT (83 atoms): 9 s on one shared H100.", "rev-vdW-DF2 relaxation of a slab, 6 runs (72 to 83 atoms): 53 to 538 s each on 16 vCPUs (AMD EPYC, Intel Xeon).", "rev-vdW-DF2 single point on a slab, with a search for lower electronic states, 3 runs (72 to 83 atoms): 18 to 361 s each on 16 vCPUs (AMD EPYC, Intel Xeon).", "r²SCAN+rVV10 single point on a slab, with a search for lower electronic states, 2 runs (72 to 83 atoms): 117 to 322 s each on 16 vCPUs (AMD EPYC, Intel Xeon).", "optB88-vdW single point on a slab, with a search for lower electronic states, 2 runs (72 to 83 atoms): 32 to 68 s each on 16 vCPUs (AMD EPYC, Intel Xeon).", "RPBE single point on a slab, with a search for lower electronic states, 2 runs (72 to 83 atoms): 27 to 76 s each on 16 vCPUs (AMD EPYC, Intel Xeon).", "rev-vdW-DF2 force constants of an adsorbate by finite differences in the DFT code, 2 runs (83 atoms): 745 to 1,305 s each on 16 vCPUs (Intel Xeon)."]}